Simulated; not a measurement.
{"formula": "Ag6GeO4(SeO4)", "space_group": "I4_1/amd", "property": "relaxed structure and formation energy", "method": {"name": "r²SCAN", "program": "dft", "known_error": "On oxides and halides in our tests, it missed measured formation enthalpies by 0.07 eV per atom and volumes by 1% on average. Its competing phases and elements may have used any of our builds. Put on one zero, their energies agreed within 0.13 meV per atom in nine of ten, but about one magnetic run in fifty ended in another state."}, "notes": ["A learned potential took the relaxation's first steps, and DFT finished it. No distortion of lower symmetry was looked for, except any that an order of spins or orbitals brings, so the crystal may be unstable against one.", "The hull is built from a list of measured and predicted phases of these elements, in the same method. Most of those were relaxed by a learned potential and then loosely by DFT, which in a few left the potential's cell as it was.", "In our tests the cohesive energies of 22 transition metals missed by 0.4 eV per atom on average, and a compound carries its elements' errors in proportion.", "A label such as Ag1 counts that element's sites, in the structure's order.", "Our list of phases has no other structure of this formula, so none was compared.", "r²SCAN puts Cu's and Ag's filled d levels too high, so such a compound's gap is typically 0.8 to 1.5 eV too narrow, and can close."], "caution": "Some of these results are doubtful; see the notes after them.", "values": {"formation_energy_eV_per_atom": -0.649, "energy_above_hull_meV_per_atom": 0, "cohesive_energy_eV_per_atom": 3.55, "band_gap_eV": 0.0, "states_at_fermi_level_per_eV_per_atom": 0.03, "unenhanced_sommerfeld_coefficient_mJ_per_K2_per_mol_of_atoms": 0.07, "density_g_per_cm3": 6.7, "volume_Å3_per_atom": 14.36, "magnetic_order": "none", "dimensions_of_bonding": 3, "is_polar": false, "nearest_neighbours_Å": {"Se–O": 1.65, "Ge–O": 1.76, "Ag–O": 2.19}, "neighbours": {"Ag1": "4 O (2 at 2.45 and 2 at 2.49 Å) and 4 Ag at 3.05 Å", "Ag2": "4 O (2 at 2.19 and 2 at 2.52 Å, the nearest two 180° apart) and 3 Ag (1 at 2.90 and 2 at 3.05 Å) [AgO₄, with angles of 68, 79, 101 and 180°]", "Ge": "4 O at 1.76 Å [GeO₄ tetrahedron]", "Se": "4 O at 1.65 Å [SeO₄ tetrahedron]", "O1": "1 Ge at 1.76 Å and 3 Ag (2 at 2.19 and 1 at 2.45 Å)", "O2": "1 Se at 1.65 Å and 3 Ag (1 at 2.49 and 2 at 2.52 Å)"}, "shortest_distances_of_other_pairs_Å": {"Ag–Ge": 3.24}, "lowest_mixture_of_other_formulas": [{"formula": "Ag4GeO4", "space_group": "P4_2/n", "share_of_atoms": 0.562, "formation_energy_eV_per_atom": -0.717, "structure_is_by_analogy": true}, {"formula": "Ag2SeO4", "space_group": "Fddd", "share_of_atoms": 0.438, "formation_energy_eV_per_atom": -0.54, "structure_is_from": "the Materials Project"}], "energy_above_that_mixture_meV_per_atom": -9}, "structure": {"origin_choice": 2, "cell": {"a": 7.08, "c": 18.338}, "sites": [["Ag", "8e", 0, 0.25, 0.1104], ["Ag", "16f", 0.2047, 0, 0], ["Ge", "4a", 0, 0.75, 0.125], ["Se", "4b", 0, 0.25, 0.375], ["O", "16h", 0, 0.0455, 0.8201], ["O", "16h", 0, 0.0582, 0.4262]], "relaxed_in": "r²SCAN", "before_relaxation": {"source": "a guess, made by putting other elements into another crystal's structure, and relaxing or resizing it with learned potentials", "space_group": "I4_1/amd", "origin_choice": 2, "cell": {"a": 7.082, "c": 18.349}, "sites": [["Ag", "8e", 0, 0.25, 0.1101], ["Ag", "16f", 0.2045, 0, 0], ["Ge", "4a", 0, 0.75, 0.125], ["Se", "4b", 0, 0.25, 0.375], ["O", "16h", 0, 0.0458, 0.8197], ["O", "16h", 0, 0.0582, 0.4263]]}}, "notes_on_the_results": {"notes": ["The states at the Fermi level are averaged over about 0.1 eV. Its bands overlap so little that this average may be what gives it most of them, so they and the Sommerfeld coefficient are only rough.", "Through its 4 O, Ag1 shares edges with 4 Ag, and corners with 2 Ge and 2 Se. Through its 4 O, Ag2 shares edges with 3 Ag, and corners with 2 Ag (Ag–O–Ag 108°), 2 Ge and 2 Se. Through its 4 O, Ge shares corners with 12 Ag. Through its 4 O, Se shares corners with 12 Ag.", "The formation energy is relative to fcc Ag, diamond Ge, trigonal Se and O₂ molecules.", "The Ag₄GeO₄ in the mixture lies 17 meV per atom below a measured form, which is in space group P-1 (COD 8103406).", "The relaxed crystal is itself among the listed phases, one built by analogy with a form of Ag₆GeSO₈.", "No lower state came from starting with parallel or opposed spins.", "Any gap is under 0.05 eV, as the valence and conduction bands touch or nearly do."]}, "run_times": {"relaxation_and_ground_state": ["The learned potential PET-MAD, first guess at the structure, which DFT may not use (32 atoms): 13 s on 4 vCPUs (AMD EPYC).", "r²SCAN single point, 5 runs (32 atoms): from 20 s (36 k-points, light settings) to 35 s (36 k-points, spin-polarised, light settings) on 4 vCPUs (AMD EPYC), summing to 2.4 min.", "r²SCAN single point, 7 runs: from 12 s (32 atoms, 36 k-points, spin-polarised, light settings) to 29 s (64 atoms, 18 k-points, spin-polarised, light settings) on 16 vCPUs (AMD EPYC), summing to 2.3 min.", "r²SCAN relaxation (32 atoms, 100 k-points, 5 steps): 21 s on 16 vCPUs (AMD EPYC).", "r²SCAN single point with band energies, 4 runs (32 atoms, 147 k-points): from 16 s (bands at 14 k-points) to 45 s (bands at 155 k-points) on 16 vCPUs (AMD EPYC), summing to 1.7 min.", "Together these used 80 vCPU-minutes."]}}